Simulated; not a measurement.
{"formula": "La5AuIn4", "space_group": "P4/mmm", "property": "Bader charges", "method": {"name": "r²SCAN, with Bader's analysis of the density", "program": "our DFT code", "known_error": "In our tests on over 100 crystals, our DFT code's and VASP's mean charges of an element differed by 0.01 e in the median, and by about 0.3 e at most, in perchlorates, where our DFT code's match a calculation with all the electrons."}, "notes": ["Sites are numbered by element in the order of the structure's list, and are given only where an element's atoms differ by 0.05 e or more.", "A Bader charge is not an oxidation state: in a salt it's usually smaller, and in an alloy it also counts how the atoms share the space.", "Our own script averages the atoms' charges, and gives any maximum of the density on a bond between two like atoms of a non-metal or metalloid to those atoms.", "Electrons between the atoms, as in an electride, count as an atom's unless the density has a maximum there.", "The values leave out spin–orbit coupling."], "caution": "The crystal's structure or ground state is in some doubt; see the notes after the results.", "structure": {"cell": {"a": 3.749, "c": 21.404}, "sites": [["La", "1a", 0, 0, 0], ["La", "2g", 0, 0, 0.2059], ["La", "2g", 0, 0, 0.4116], ["Au", "1d", 0.5, 0.5, 0.5], ["In", "2h", 0.5, 0.5, 0.1029], ["In", "2h", 0.5, 0.5, 0.309]], "relaxed_in": "r²SCAN", "starting_structure": "a calculated one from the Alexandria database"}, "values": {"mean_charges_e": {"La": 1.24, "Au": -1.48, "In": -1.18}, "charges_of_unlike_sites_e": {"La1": 1.18, "La2": 1.18, "La3": 1.32}, "mean_basin_volumes_Å3": {"La": 25.6, "Au": 31.0, "In": 35.5}}, "ground_state": {"method": "r²SCAN", "program": "our DFT code", "energy_above_hull_meV_per_atom": 34, "magnetic_order": "ferrimagnetic", "kind_of_order_is_decided_in_this_method": false}, "notes_on_the_results": {"notes": ["The remaining notes are on the crystal's structure and ground state.", "The magnetic order is undecided, since the lowest states are too close to rank with confidence. DFT often gives a metal weak moments that the real one lacks, so this one's may not be real."]}, "run_times": {"this_property": ["Our DFT code, r²SCAN single point with Bader charges (10 atoms, 507 k-points, spin-polarised): 43 s on 16 vCPUs (AMD EPYC)."]}}